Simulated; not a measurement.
{"formula": "Tl2In2SnI6", "space_group": "C2/m", "property": "electric field gradients and quadrupole couplings", "method": {"name": "r²SCAN+rVV10", "program": "dft", "known_error": "In our tests on 74 crystals, 83 quadrupole couplings of various elements lay typically 10% from the measured ones, and within 25% four times in five, though small ones can be far off."}, "notes": ["The gradients are for atoms at rest. Vzz is the tensor's principal value of largest size. A coupling is the size of eQVzz/h, for the isotope's tabulated quadrupole moment Q (Stone, IAEA, INDC(NDS)-0833, 2021). A site's number counts its element's sites in the structure's order.", "Spin–orbit coupling is left out, which can move the gradients at and beside Tl, In, Sn and I. In our tests it moved some heavy elements' by next to nothing, and Bi's in Bi₂Se₃ by over half.", "We haven't compared a gradient at Tl with measurement, so the known error doesn't cover it.", "The remaining notes are on the crystal's structure and ground state.", "Without spin–orbit coupling, the gap in r²SCAN+rVV10 of a halide of Tl or Pb is typically about 10% too narrow.", "With spin–orbit coupling a gap in r²SCAN+rVV10 is usually too narrow, so it needn't be nearer the real one than the gap without."], "caution": "Some of these results are doubtful; see the notes after them.", "values": {"sites": {"Tl": {"Vzz_1e21_V_per_m2": 2.55, "asymmetry": 0.51}, "In": {"Vzz_1e21_V_per_m2": 0.93, "asymmetry": 0.09, "isotope": "115In", "quadrupole_coupling_size_MHz": 17.3, "highest_NQR_line_MHz": 2.88}, "Sn": {"Vzz_1e21_V_per_m2": 1.04, "asymmetry": 0.49}, "I1": {"Vzz_1e21_V_per_m2": -4.6, "asymmetry": 0.98, "isotope": "127I", "quadrupole_coupling_size_MHz": 76.5, "highest_NQR_line_MHz": 20.3}, "I2": {"Vzz_1e21_V_per_m2": 16.6, "asymmetry": 0.78, "Vzz_axis": "along its bonds to Sn and Tl", "isotope": "127I", "quadrupole_coupling_size_MHz": 276, "highest_NQR_line_MHz": 75.7}}}, "structure": {"cell": {"a": 8.284, "b": 14.467, "c": 8.276, "beta": 111.15}, "sites": [["Tl", "4g", 0, 0.1729, 0], ["In", "4h", 0, 0.3283, 0.5], ["Sn", "2c", 0, 0, 0.5], ["I", "4i", 0.2347, 0, 0.264], ["I", "8j", 0.2499, 0.1495, 0.7486]], "relaxed_in": "r²SCAN+rVV10", "starting_structure": "a calculated one from the Alexandria database"}, "ground_state": {"method": "r²SCAN+rVV10", "program": "dft", "energy_above_hull_meV_per_atom": 53, "magnetic_order": "none"}, "notes_on_the_results": {"notes": ["By Löwdin's projections, I1's p orbital along the axis of Vzz holds 1.75 electrons, and the two across it 1.73 each on average; I2's p orbital along the axis of Vzz holds 1.66 electrons, and the two across it 1.78 each on average. These counts move charge from anions to cations, so they compare only between sites with like neighbours, and to about 0.03 electron. In our tests an imbalance of under 0.2 electron followed the gradient poorly.", "Where the asymmetry is near 1, Vzz's sign and axis say little."]}, "run_times": {"this_property": ["r²SCAN+rVV10 single point with electric field gradients (11 atoms, 100 k-points): 18 s on 16 vCPUs (Intel Xeon).", "r²SCAN+rVV10 single point (11 atoms, 100 k-points): 19 s on 16 vCPUs (Intel Xeon).", "Together these used 9.9 vCPU-minutes."]}}